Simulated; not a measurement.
{"formula": "Li2VO(SO4)2", "space_group": "I4cm", "property": "Bader charges", "method": {"name": "r²SCAN+U (U = 1 eV on V), with Bader's analysis of the density", "program": "our DFT code", "known_error": "In our tests on over 100 crystals, our DFT code's and VASP's mean charges of an element differed by 0.01 e in the median, and by about 0.3 e at most, in perchlorates, where our DFT code's match a calculation with all the electrons."}, "notes": ["Sites are numbered by element in the order of the structure's list, and are given only where an element's atoms differ by 0.05 e or more.", "A Bader charge is not an oxidation state: in a salt it's usually smaller, and in an alloy it also counts how the atoms share the space.", "Our own script averages the atoms' charges, and gives any maximum of the density on a bond between two like atoms of a non-metal or metalloid to those atoms.", "The remaining notes are on the crystal's structure and ground state.", "r²SCAN+U can choose the wrong magnetic order, or give one to a crystal that really has none.", "A U can give moments to a compound with one d electron that really has none, as it does the metal SrVO₃, and VO₂, whose ions really pair."], "values": {"mean_charges_e": {"Li": 0.91, "V": 2.14, "S": 4.1, "O": -1.35}, "charges_of_unlike_sites_e": {"O1": -0.78, "O2": -1.46, "O3": -1.44, "O4": -1.4}, "mean_basin_volumes_Å3": {"Li": 3.0, "V": 7.9, "S": 3.4, "O": 16.4}}, "structure": {"cell": {"a": 8.809, "c": 8.732}, "sites": [["Li", "8c", 0.1116, 0.6116, 0], ["V", "4a", 0, 0, 0.1669], ["S", "8c", 0.1953, 0.6953, 0.6426], ["O", "4a", 0, 0, 0.3476], ["O", "8c", 0.1104, 0.6104, 0.5274], ["O", "8c", 0.1552, 0.6552, 0.7969], ["O", "16d", 0.1366, 0.1755, 0.6142]], "relaxed_in": "r²SCAN+U (U = 1 eV on V)", "starting_structure": "a calculated one from the Materials Cloud three-dimensional crystals database, as copied in the data set Massive Atomic Diversity"}, "ground_state": {"method": "r²SCAN+U", "program": "our DFT code", "energy_above_hull_meV_per_atom": 1, "magnetic_order": "antiferromagnetic"}, "run_times": {"this_property": ["Our DFT code, r²SCAN+U single point with Bader charges (28 atoms, 5×5×5 k-mesh, spin-polarised): 43 s on 16 vCPUs (AMD EPYC)."]}}